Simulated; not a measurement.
{"formula": "Ge7F16", "space_group": "Cc", "property": "piezoelectric response", "method": {"name": "r²SCAN+rVV10, from the Berry phases and stresses of strained cells, the Born charges and the vibrations at Γ, at 0 K, with the response to a field in r²SCAN", "program": "dft", "known_error": "In our tests of r²SCAN on three crystals like wurtzite, d₃₃ was 2 to 20% from the measured one, and a soft crystal's coefficients, or those whose electrons' and atoms' parts largely cancel, can be much further off."}, "notes": ["The coefficients are the independent ones of one domain, in Voigt's notation, with x along a and y in the plane of a and b. e is for a held strain, and d for a free crystal. Both change sign in the inverted crystal.", "The remaining notes are on the crystal's structure and ground state.", "The gap of a halide in r²SCAN+rVV10 is typically 25 to 35% too narrow, by our tests."], "caution": "Some of these results are doubtful; see the notes after them.", "values": {"largest_longitudinal_e_C_per_m2": 2.22, "largest_longitudinal_d_pC_per_N": 51.5, "largest_shear_d_pC_per_N": null, "size_of_hydrostatic_d_pC_per_N": 36.8, "largest_longitudinal_g_mV_m_per_N": 137, "largest_thickness_coupling_k2_percent": 28.0, "largest_shear_thickness_coupling_k2_percent": null, "largest_clamped_film_e31f_C_per_m2": 1.38, "largest_harvesting_figure_GPa": null, "e_C_per_m2": {"e11": -0.4, "e12": -0.2, "e13": -0.89, "e15": 0.05, "e24": 0.14, "e26": -0.01, "e31": 0.97, "e32": 0.43, "e33": 1.22, "e35": -1.08}, "d_pC_per_N": null, "elastic_constants_GPa": {"C11": 38.7, "C12": 11.4, "C13": 21.2, "C22": 43.0, "C23": 12.8, "C33": 47.3, "C44": 16.1, "C55": 16.8, "C66": 9.7, "C15": -2.5, "C25": -0.6, "C35": 2.0, "C46": -0.7}}, "structure": {"cell": {"a": 17.753, "b": 7.405, "c": 10.041, "beta": 89.93}, "sites": [["Ge", "4a", 0, 0.0583, 0], ["Ge", "4a", 0.0712, 0.4144, 0.6649], ["Ge", "4a", 0.1373, 0.1462, 0.2889], ["Ge", "4a", 0.2181, 0.3239, 0.95], ["Ge", "4a", 0.282, 0.1679, 0.5973], ["Ge", "4a", 0.3529, 0.3911, 0.2349], ["Ge", "4a", 0.4257, 0.0692, 0.8897], ["F", "4a", 0.0624, 0.1428, 0.4365], ["F", "4a", 0.069, 0.3287, 0.2165], ["F", "4a", 0.0784, 0.0234, 0.7126], ["F", "4a", 0.138, 0.4568, 0.9039], ["F", "4a", 0.1598, 0.143, 0.0077], ["F", "4a", 0.2186, 0.4269, 0.1117], ["F", "4a", 0.2189, 0.2257, 0.7831], ["F", "4a", 0.2802, 0.4941, 0.3898], ["F", "4a", 0.3004, 0.1954, 0.9901], ["F", "4a", 0.338, 0.023, 0.7026], ["F", "4a", 0.3481, 0.3659, 0.6574], ["F", "4a", 0.3734, 0.136, 0.4486], ["F", "4a", 0.4312, 0.4956, 0.3457], ["F", "4a", 0.4464, 0.3779, 0.0875], ["F", "4a", 0.4896, 0.1147, 0.292], ["F", "4a", 0.4931, 0.0079, 0.0452]], "relaxed_in": "r²SCAN+rVV10", "starting_structure": "a calculated one from the Materials Project"}, "ground_state": {"method": "r²SCAN+rVV10", "program": "dft", "energy_above_hull_meV_per_atom": 9, "magnetic_order": "none"}, "notes_on_the_results": {"notes": ["The longitudinal e is largest in size along (x, y, z) = (−0.53, 0.00, 0.85), at +2.22 C/m². Of that, −0.19 comes from the electrons with the atoms held, and +2.41 from the atoms' shifts.", "A plate's most nearly longitudinal thickness vibration has a coupling k² of up to 28.0%, with the plate's normal along (x, y, z) = (−0.50, 0.00, 0.87). Along it, the static permittivity with the cell held is 30.2, and the stiffness against stretching is 48 GPa. A shear thickness vibration's k² is too unsure to count as a result, since a small error in the forces would change it by more than a quarter.", "In a film that its substrate holds in the plane, the transverse coefficient e₃₁,f, which is the charge on its faces for a stretch in the plane, is up to 1.38 C/m² in size, with the film's normal along (x, y, z) = (0.57, 0.00, 0.82). With that normal, e₃₁,f is +1.38 C/m² for a stretch along (x, y, z) = (0.82, 0.00, −0.57), against +0.30 for one across that. Of the +1.38, −0.03 comes from the electrons with the atoms held, and +1.41 from the atoms' shifts. Its square over the permittivity is too unsure to count as a result, since a small error in the forces would change that by more than a quarter.", "The strain coefficients d are too unsure to count one by one, since together they would change by more than a quarter with C₁₁, C₂₂, … C₆₆ each 1 GPa stiffer and the vibrations stiffer by their likely error. Most of that change comes from the vibrations, the lowest of which is at 32 cm⁻¹. So stiffened, the largest shear coefficient would be 48.1 pC/N. The largest longitudinal d is less sensitive, and is 51.5 pC/N in size, with the field along (x, y, z) = (−0.49, 0.00, 0.87). A plate's largest voltage coefficient g is less sensitive, and is 137 mV m/N in size, with the field along (x, y, z) = (−0.55, 0.00, 0.83). The hydrostatic coefficient, which is the polarisation that an equal pressure on all sides gives, is less sensitive, and is 36.8 pC/N in size.", "Those oversensitive figures came out as follows: the shear k² 21.6%, e₃₁,f²/ε 8.5 GPa and the largest shear coefficient 67.6 pC/N."]}, "run_times": {"this_property": ["r²SCAN+rVV10 finite-difference Γ-point phonons with their ground state (46 atoms, 18 k-points): 29 min on 16 vCPUs (Intel Xeon).", "r²SCAN DFPT permittivity and Born charges with their ground state (46 atoms, 18 k-points, further k-points of its own for the field's response): 34 s on 16 vCPUs (AMD EPYC 9R45).", "r²SCAN+rVV10 single point with Berry-phase polarisation, 9 runs (46 atoms, 48 k-points): 25 to 82 s each on 16 vCPUs (Intel Xeon), summing to 7.0 min.", "Together these used 9.8 vCPU-hours."]}}